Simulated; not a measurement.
{"material": "amorphous Ge₄₀In₁₄Se₄₆", "family": "selector and phase-change alloys", "design": {"base": "Se", "second": "Ge", "second_percent": 40, "third": "In", "third_percent": 14, "fourth": null, "fourth_percent": 0}, "nominal_atomic_percent": {"Ge": 40.0, "In": 14.0, "Se": 46.0}, "method": "One cell of this glass, which learned potentials quenched from the melt and DFT then relaxed. One cell's values scatter about the glass's. The melts were cooled under a load, which was chosen to bring six trial glasses near their measured densities. So fast a quench leaves more disorder than a real glass has, and the composition may really crystallise or unmix. VASP then calculated the cells in r²SCAN+rVV10 at one k-point, without spin. A cell counts as relaxed if no force is over 0.15 eV/Å. A learned potential proposes how the ions follow a strain or a field, and directions in which it slides are pinned. That can leave one cell's modulus a fifth too high. The moduli are Voigt's averages, an upper bound. Neighbours are counted within 0.4 Å of the sum of their covalent radii but not across four-membered rings, and their means are over the atoms. The mean bond length averages each kind of bond's median. The formation energy is from the elements' crystals and molecules, whose runs had their own cutoff and k-meshes, with no correction. The electrons' responses are plain r²SCAN's. The spectrum is of independent electrons on a finer mesh, with the empty bands raised by HSE06's shift. Tauc's line is fitted where α is 100,000 to 400,000 per cm. The index is at 1550 nm, from that spectrum alone. The index leaves out the defects' absorption, below the Tauc gap or under 0.25 eV in r²SCAN. A nearly gapless cell's index can be a fifth from the others'.", "check_against_measurements": {"summary": "Against measurements on chalcogenide films and glasses, this method's mean error, and its root-mean-square error in a change, were: density 3% low and 4% (32 cases, and 1 with no value); Young's modulus 14% low and 20% (32 cases); index 7% high and 11% (18 cases); dielectric constant κ 4% high and 24% (8 cases, and 2 with no value); Tauc gap 22% low and 29% (27 cases). Over amorphous materials of all sorts, they were 1% high and 2% for 50 bond lengths, and 1% high and 13% for 53 coordination numbers. Between like materials the Tauc gap did no better than predicting no change. There were too few cases to judge dielectric constant κ. No formation energy or thermal conductivity was compared.", "properties": {"density": {"bar": "met", "least_change_taken_as_resolved": "10%"}, "Young's modulus": {"bar": "missed, with an error in a change of 20%, against a bar of 13% and 44% for predicting no change", "least_change_taken_as_resolved": "22%"}, "refractive index": {"bar": "missed, with an error in a change of 11%, against a bar of 3.5% and 22% for predicting no change", "least_change_taken_as_resolved": "13%"}, "mean bond length": {"bar": "missed, with an error in a change of 2.7% among films, against a bar of 2% and 22% for predicting no change", "least_change_taken_as_resolved": "4%"}, "mean coordination number": {"bar": "missed, with an error in a change of 13% (15% among films), against a bar of 10% and 69% for predicting no change", "least_change_taken_as_resolved": "17%"}}, "failed": {"Tauc gap, between like materials": "an error in a change of 29%, against a bar of 9% and 24% for predicting no change"}}, "atoms_in_the_cell": {"Ge": 40, "In": 14, "Se": 46}, "density_g_per_cm3": 5.18, "youngs_modulus_gpa": 39.415, "mean_coordination": 3.3, "mean_bond_length_angstrom": 2.56, "formation_energy_ev_per_atom": -0.213, "static_dielectric_constant": 22.505, "refractive_index": 3.82, "tauc_gap_ev": 0.501, "bulk_modulus_gpa": 28.515, "shear_modulus_gpa": 15.522, "electronic_dielectric_constant": 13.303, "hse06_gap_between_levels_at_gamma_ev": 0.758, "failures": [], "structure_from_the_learned_potential": {"cubic_cell_side_angstrom": 13.738, "positions_angstrom": {"Ge": [[4.053, 5.779, 13.737], [1.382, 12.646, 0.568], [8.895, 2.69, 11.774], [2.163, 0.143, 4.16], [10.491, 10.403, 6.343], [11.686, 12.148, 7.989], [12.559, 0.638, 11.517], [11.249, 7.315, 2.669], [3.371, 1.375, 5.918], [4.511, 3.334, 0.699], [2.136, 7.312, 2.562], [13.657, 2.967, 11.739], [12.594, 7.531, 12.199], [5.635, 1.113, 9.179], [11.925, 3.991, 13.211], [12.061, 6.123, 10.159], [13.636, 1.287, 6.915], [5.399, 2.781, 5.617], [10.636, 6.348, 8.117], [6.826, 10.683, 8.944], [10.211, 10.449, 10.889], [11.255, 0.434, 9.433], [1.059, 9.814, 9.851], [7.455, 7.406, 6.196], [6.972, 11.878, 1.669], [2.237, 2.91, 12.594], [6.359, 8.32, 1.761], [9.294, 10.215, 4.098], [5.625, 7.229, 7.856], [11.708, 2.384, 8.032], [2.345, 7.877, 6.392], [4.765, 9.541, 8.188], [8.102, 5.483, 4.866], [8.567, 9.113, 9.631], [10.255, 2.293, 0.126], [12.258, 6.21, 0.575], [2.538, 12.715, 10.669], [7.19, 8.846, 4.174], [9.423, 8.366, 7.425], [13.515, 0.826, 4.478]], "In": [[8.966, 12.637, 11.958], [2.293, 6.544, 10.026], [0.953, 3.322, 2.161], [5.659, 9.729, 12.311], [12.596, 7.081, 4.866], [13.438, 10.701, 3.637], [2.46, 11.003, 7.341], [4.423, 11.256, 2.577], [9.47, 3.675, 6.066], [9.268, 6.882, 13.407], [6.498, 5.633, 9.829], [6.873, 3.014, 1.975], [6.672, 12.747, 5.553], [4.744, 0.918, 13.155]], "Se": [[7.479, 7.752, 11.318], [8.926, 0.903, 10.122], [3.654, 6.0, 7.311], [3.252, 1.413, 10.739], [11.854, 5.152, 6.455], [12.079, 10.188, 9.398], [0.516, 9.053, 1.84], [8.647, 12.417, 3.388], [6.027, 3.165, 7.897], [6.93, 1.38, 4.495], [2.156, 11.51, 4.606], [8.916, 4.756, 8.542], [5.461, 10.431, 4.912], [6.455, 6.186, 0.647], [4.205, 9.182, 0.896], [0.831, 1.388, 0.352], [4.079, 5.142, 11.239], [6.715, 3.471, 11.573], [1.298, 6.25, 4.765], [0.882, 5.691, 0.986], [8.971, 6.469, 2.795], [0.279, 12.482, 11.846], [3.598, 13.687, 2.271], [12.168, 12.935, 3.45], [1.851, 2.655, 7.152], [10.404, 4.723, 11.442], [7.332, 0.0, 0.122], [3.812, 9.068, 10.378], [9.45, 2.632, 2.274], [10.837, 9.693, 2.345], [0.659, 7.749, 8.345], [10.232, 1.319, 6.314], [7.814, 9.904, 0.441], [4.467, 13.451, 7.311], [12.792, 9.488, 5.892], [0.327, 12.876, 7.96], [0.106, 4.573, 9.8], [5.887, 4.746, 4.208], [6.362, 11.926, 10.943], [8.148, 12.162, 7.607], [11.113, 9.32, 12.776], [1.094, 8.293, 11.959], [3.496, 12.248, 12.965], [12.74, 2.934, 3.718], [11.14, 0.083, 13.476], [3.389, 3.261, 2.85]]}}, "structure_relaxed_by_dft": {"cubic_cell_side_angstrom": 13.77, "positions_angstrom": {"Ge": [[4.121, 5.722, 0.132], [1.596, 12.633, 0.944], [8.937, 2.873, 11.828], [2.153, 0.056, 4.273], [10.356, 10.45, 6.291], [11.978, 12.392, 7.816], [12.565, 0.684, 11.587], [11.283, 7.187, 2.73], [3.368, 1.421, 5.917], [4.324, 3.229, 0.725], [2.163, 7.392, 2.563], [13.609, 3.02, 11.808], [12.628, 7.518, 12.104], [6.124, 0.627, 8.763], [11.885, 4.027, 13.275], [12.527, 6.363, 9.79], [13.728, 1.384, 6.962], [5.423, 2.662, 5.37], [10.655, 6.371, 8.074], [6.798, 10.832, 8.905], [10.313, 10.672, 10.788], [11.391, 0.421, 9.469], [0.703, 10.454, 10.343], [7.399, 7.371, 6.228], [7.184, 12.133, 1.493], [2.127, 2.851, 12.758], [7.074, 8.086, 1.544], [9.176, 9.962, 4.067], [5.61, 7.319, 7.934], [11.702, 2.439, 7.996], [2.237, 7.68, 6.456], [4.681, 9.681, 8.166], [8.119, 5.351, 5.059], [8.646, 9.3, 9.525], [10.216, 2.329, 0.169], [12.326, 6.264, 0.564], [2.533, 12.847, 10.778], [7.025, 8.605, 4.093], [9.379, 8.367, 7.37], [13.547, 0.778, 4.512]], "In": [[8.915, 12.729, 12.055], [2.482, 7.087, 10.234], [0.891, 3.338, 2.202], [5.97, 9.814, 12.346], [12.639, 7.023, 4.946], [13.502, 10.712, 3.764], [1.925, 10.731, 7.553], [4.825, 11.162, 2.253], [8.836, 3.321, 6.548], [9.347, 6.897, 13.493], [6.4, 5.753, 10.023], [6.851, 3.266, 1.791], [6.545, 12.655, 5.382], [4.666, 0.85, 13.247]], "Se": [[7.651, 7.888, 11.297], [9.102, 1.015, 10.21], [3.644, 5.98, 7.544], [3.218, 1.481, 10.95], [11.624, 5.099, 6.33], [12.159, 10.285, 9.272], [0.453, 9.06, 1.909], [8.693, 12.285, 3.43], [6.309, 2.901, 7.604], [6.783, 1.19, 4.155], [2.082, 11.496, 4.834], [8.917, 4.889, 8.763], [5.34, 10.321, 4.743], [6.605, 5.88, 0.398], [4.682, 8.966, 0.78], [0.796, 1.269, 0.476], [3.931, 5.264, 11.376], [6.697, 3.432, 11.459], [1.324, 6.137, 4.703], [0.982, 5.708, 0.935], [9.04, 6.184, 2.938], [0.261, 12.534, 11.965], [3.606, 13.537, 2.358], [12.163, 12.907, 3.525], [1.888, 2.827, 7.079], [10.398, 4.778, 11.498], [7.292, 0.373, 0.15], [3.916, 9.367, 10.495], [9.392, 2.559, 2.32], [10.754, 9.494, 2.308], [0.539, 7.68, 8.524], [10.214, 1.237, 6.317], [8.275, 10.617, 0.02], [4.388, 13.383, 7.18], [12.683, 9.458, 5.957], [0.641, 13.246, 8.311], [0.141, 4.405, 9.839], [5.886, 4.755, 4.189], [6.331, 12.069, 10.931], [7.917, 12.643, 7.673], [11.082, 9.291, 12.63], [1.002, 8.562, 12.132], [3.529, 12.19, 13.122], [12.668, 2.842, 3.701], [11.09, 0.095, 13.518], [3.324, 3.133, 2.928]]}}, "run_times": ["melt and quench on a learned NEP in LAMMPS, and an anneal on PET-MAD-S 1.6, 6 runs (100 atoms): 1,072 to 1,715 s each on 4 vCPUs (AMD EPYC).", "r²SCAN+rVV10 relaxation in VASP, 6 runs (100 atoms): 756 to 1,728 s each on 16 vCPUs (AMD EPYC, Intel Xeon).", "r²SCAN response to a field in VASP, 3 runs (100 atoms): 1,673 to 4,212 s each on 16 vCPUs (AMD EPYC, Intel Xeon).", "r²SCAN+rVV10 force constants in VASP, 3 runs (100 atoms): 398 to 840 s each on 16 vCPUs (AMD EPYC, Intel Xeon).", "r²SCAN+rVV10 elastic constants in VASP, 6 runs (100 atoms): 603 to 758 s each on 16 vCPUs (AMD EPYC, Intel Xeon).", "HSE06 levels in VASP, 4 runs (100 atoms): 113 to 204 s each on 16 vCPUs (AMD EPYC, Intel Xeon).", "r²SCAN optical spectrum in VASP, 4 runs (100 atoms): 321 to 629 s each on 16 vCPUs (AMD EPYC, Intel Xeon).", "r²SCAN response to a field in VASP, with no result: 117 s on 16 vCPUs (AMD EPYC)."]}